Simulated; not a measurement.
{"formula": "Ag2CdGeTe2Se2", "space_group": "C2", "property": "quasiparticle band gap", "method": {"name": "G₀W₀ from r²SCAN with the DFT code's correction for the incomplete basis, without phonons or spin–orbit coupling, but for the values that name the coupling", "program": "The DFT code, with the basis correction from", "known_error": "In our tests on 29 compounds of Ag, G₀W₀ from r²SCAN with the basis correction and the self-energy's diagonal alone missed 16 measured band gaps by 0.2 eV on average (by 7% in the median) and by 0.4 at worst, and was too wide in 4 and too narrow in 12. It lay from 0.27 eV below to 0.70 eV above the 13 measured optical gaps, which excitons can lower, and differed from them by 9% in the median. Spin–orbit coupling was included in those tests."}, "notes": ["For the gap with spin–orbit coupling, each band edge is moved as the coupling moves it in r²SCAN.", "Coordinates of k are in the reciprocal axes of the conventional cell.", "The remaining notes are on the crystal's structure and ground state.", "The ground state's two gaps alone don't show whether spin–orbit coupling has inverted the bands."], "structure": {"cell": {"a": 13.625, "b": 6.096, "c": 6.067, "beta": 115.02}, "sites": [["Ag", "4c", 0.2481, 0, 0.2837], ["Cd", "2a", 0, 0.5347, 0], ["Ge", "2b", 0, 0.0522, 0.5], ["Te", "4c", 0.1307, 0.7986, 0.8459], ["Se", "4c", 0.114, 0.2608, 0.3693]], "relaxed_in": "r²SCAN+rVV10", "starting_structure": "a calculated one from the Open Quantum Materials Database"}, "values": {"band_gap_eV": 0.71, "gap_type": "direct", "valence_top_at": "Γ", "conduction_bottom_at": "Γ", "least_direct_gap_eV": 0.71, "numerical_error_eV": 0.25, "quasiparticle_weight_at_valence_top": 0.7, "quasiparticle_weight_at_conduction_bottom": 0.72, "gap_between_the_same_states_in_r²SCAN_eV": 0.39, "gap_between_the_same_states_with_bare_exchange_eV": 5.2, "band_gap_with_spin_orbit_eV": 0.62, "valence_top_with_spin_orbit_at": "near k = (0.01, 0, 0.01)", "conduction_bottom_with_spin_orbit_at": "near k = (0.01, 0, 0.01)", "least_direct_gap_with_spin_orbit_eV": 0.62}, "ground_state": {"method": "r²SCAN+rVV10", "program": "dft", "energy_above_hull_meV_per_atom": 34, "band_gap_eV": 0.33, "band_gap_with_spin_orbit_eV": 0.22, "magnetic_order": "none"}, "notes_on_the_results": {"notes": ["G₀W₀ starts from r²SCAN without rVV10, whose gap on this structure is 0.35 eV.", "On 24 k-points, with the screening and the empty bands cut off at 100 eV, G₀W₀'s gap is an unconverged 0.63 eV between the final edge states. Extrapolating the mesh, from 16 and 24 points, changes that by 0.00 eV. The DFT code's own correction for the incomplete basis, taken from two further runs on that finer mesh, one without it and one with it and with the program's own choice of bands and screening cutoff, changes it by +0.08 eV. The numerical error is about ±0.25 eV, mostly from the basis. The basis's share of that error isn't measured for this crystal, but is taken as 40% of the correction, and at least 0.25 eV.", "The compact d levels of Ag converge very slowly with the basis in GW, so where they form a band edge, the gap rests on the DFT code's correction for that basis, and may be off by a few tenths of an eV.", "With the coupling, r²SCAN's least direct gap is 0.24 eV. Its bands are taken not to be inverted, since the states on the gap's two sides don't exchange their weights on the elements.", "As is usual, this G₀W₀ takes only the self-energy's diagonal, and linearises the quasiparticle equation. The weights Z are from the runs without the basis correction.", "The DFT code gives the quasiparticle levels and their correction for the basis, and our own scripts extrapolate them in k-points and interpolate them onto a denser mesh of k-points."]}, "run_times": {"this_property": ["G₀W₀@r²SCAN quasiparticle energies with their ground state (8 atoms, 16 k-points, 586 bands, 100 eV screening cutoff): 41 s on 4 vCPUs (AMD EPYC).", "G₀W₀@r²SCAN quasiparticle energies with their ground state (8 atoms, 24 k-points, 586 bands, 100 eV screening cutoff): 14 s on 16 vCPUs (AMD EPYC).", "r²SCAN+rVV10 single point with band energies, 2 runs (8 atoms, 96 k-points): 16 s (bands at 10 k-points) and 30 s (bands at 2 k-points) on 4 vCPUs (AMD EPYC).", "G₀W₀@r²SCAN quasiparticle energies without the basis correction, with their ground state (8 atoms, 24 k-points, 586 bands, 100 eV screening cutoff): 3.3 min on 4 vCPUs (Intel Xeon).", "G₀W₀@r²SCAN quasiparticle energies with the basis correction, with their ground state (8 atoms, 24 k-points, 370 bands, 100 eV screening cutoff): 2.4 min on 4 vCPUs (Intel Xeon).", "r²SCAN single point, 2 runs (8 atoms): 8 s (48 k-points) and 28 s (180 k-points) on 4 vCPUs (Intel Xeon 6975P-C).", "r²SCAN single point with band energies, 4 runs (8 atoms): from 14 s (96 k-points, bands at 2 k-points) to 68 s (96 k-points, bands at 185 k-points) on 4 vCPUs (Intel Xeon), summing to 1.9 min.", "r²SCAN+SOC single point with band energies (8 atoms, 75 k-points, with a search for the band edges over many further k-points): 4 s on one H100 GPU.", "r²SCAN+SOC single point with band energies (8 atoms, 75 k-points, bands at 7 k-points): 34 s on 16 vCPUs (AMD EPYC).", "Together these used 51 vCPU-minutes and 4 s of an H100."]}}